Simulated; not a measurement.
{"formula": "Ca4Zn2In", "space_group": "R-3m", "property": "optical response and colour of a metal", "method": {"name": "r²SCAN", "program": "dft", "known_error": "In our tests on 21 metals, its reflectance near 633 nm missed the measured one by 4 percentage points in the median, but by 19 to 28 in copper, TiN and AuAl₂, and in an earlier test by 38 in VN."}, "notes": ["The spectrum is that of independent particles, without local fields or spin–orbit coupling. The free electrons' damping isn't calculated, but taken as 0.1 eV. The transitions between bands are smeared by 0.1 eV, and their lifetimes, which would smooth peaks and dips, are left out.", "A reflectance is a flat surface's at normal incidence, and the colour is that of its mirror reflection in daylight. They and ε are means over polarisations. The film is free-standing and has that mean ε, and the sunlight is AM1.5G. The sphere is far smaller than the wavelength, and a value for a range is a mean over photon energy.", "The lowest plasmon is taken as the first energy at which ε₁ rises through zero with an ε₂ under 2, or under 5 if that zero is sharp. The strongest peak of energy loss can lie far higher. Over 8 eV ε₁ often grazes zero, so the plasmon can be many eV wide, and another zero could have counted. Its energy hasn't been tested against measurement."], "values": {"unscreened_plasma_energy_of_free_electrons_eV": 3.22, "least_unscreened_plasma_energy_over_polarisations_eV": 3.1, "polarisation_of_plasmon_and_onset": "none, as they are those of the mean ε", "lowest_plasmon_eV": 10.63, "interband_onset_eV": null, "reflectance_percent": {"450 nm": 51, "550 nm": 59, "633 nm": 64, "650 nm": 68}, "permittivity_at_633_nm": {"ε1": -7.5, "ε2": 7.7}, "interband_ε2": {"0.5 eV": 63, "0.75 eV": 52, "1 eV": 50, "1.25 eV": 24, "1.5 eV": 17, "2 eV": 7.8, "3 eV": 5.7, "5 eV": 4.1}, "plasmonic_quality_−ε1/ε2_at_633_nm": 0.97, "colour_CIELAB": {"L*": 81, "a*": 0, "b*": 7, "C*": 7}, "sunlight_absorbed_by_an_opaque_piece_percent": 34, "daylight_through_a_10_nm_film_percent": 44, "width_of_hyperbolic_range_eV": 0.0, "absorption_of_a_small_sphere_in_water_um2_per_um3": {"400 to 700 nm": 35, "700 to 1350 nm": 4.7}, "mean_interband_ε2_from_800_to_2500_nm": 40}, "structure": {"cell": {"a": 5.233, "c": 25.562}, "sites": [["Ca", "6c", 0, 0, 0.1275], ["Ca", "6c", 0, 0, 0.3796], ["Zn", "6c", 0, 0, 0.2529], ["In", "3a", 0, 0, 0]], "relaxed_in": "r²SCAN", "starting_structure": "a calculated one from the Alexandria database"}, "ground_state": {"method": "r²SCAN", "program": "dft", "energy_above_hull_meV_per_atom": 94, "magnetic_order": "none"}, "notes_on_the_results": {"notes": ["The free electrons' plasma energy is 3.22 eV (3.1 across c and 3.4 along c). With the transitions between bands, the lowest plasmon lies at 10.63 eV, where the mean ε₁ rises through zero and ε₂, with the free electrons' part, is 0.34.", "Up to 8 eV, the mean ε₂ of the transitions between bands has local peaks of 4.8 at 4.6 eV and 2.0 at 7.5 eV. It is already over 1 at 0.3 eV, the lowest energy that is looked at, so no onset is given. A clear window, in which it stays under 1 just above the plasmon, is looked for only where the plasmon lies under 5 eV.", "At 633 nm, depending on the polarisation, it reflects 67% across c and 59% along c, a contrast of 9 points by the unrounded values.", "Between 0.5 and 5 eV, a small sphere of it in water absorbs with its most prominent peak at 3.92 eV, where its cross-section for each volume is 89 μm² per μm³ and ε is −1.7 + 3.6i for the polarisation that absorbs most. By 5 eV that cross-section has risen further, to 118. The sphere's plasmon needs ε₁ near −3.5 and a small ε₂."]}, "run_times": {"this_property": ["r²SCAN single point with independent-particle optics (7 atoms, 338 k-points, 169-point k-mesh for the optics, 116 bands, k·p interpolation between the k-points): 59 s on 4 vCPUs (AMD EPYC)."]}}